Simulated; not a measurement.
{"formula": "Au3Sn4As", "space_group": "Cmmm", "property": "Mössbauer parameters", "of": {"nucleus": "119Sn"}, "method": {"name": "r²SCAN", "program": "dft", "known_error": "In our tests its isomer shifts missed 27 measured ones by 0.12 mm/s on average, and its splittings were typically a quarter off, and too large for tin(II)."}, "notes": ["The parameters are for atoms at rest. Velocities are for the γ ray of 23.87 keV. The splitting has the sign of eQVzz, for the excited level's tabulated quadrupole moment Q of −132 mb (Stone, IAEA, INDC(NDS)-0833, 2021). A site's number counts its element's sites in the structure's order.", "The isomer shift is against CaSnO₃ or SnO₂, from the density at the nucleus by a straight line that is fitted to the measured shifts of 27 sites. How well it ranks similar crystals hasn't been tested.", "Spin–orbit coupling is left out, which can move the gradients at and beside Au and Sn. In our tests it moved some heavy elements' by next to nothing, and Bi's in Bi₂Se₃ by over half.", "Where the asymmetry is near 1, the signs and Vzz's axis say little."], "structure": {"cell": {"a": 8.279, "b": 11.415, "c": 3.918}, "sites": [["Au", "2a", 0, 0, 0], ["Au", "4f", 0.25, 0.25, 0.5], ["Sn", "4h", 0.2505, 0, 0.5], ["Sn", "4i", 0, 0.2503, 0], ["As", "2b", 0.5, 0, 0]], "relaxed_in": "r²SCAN", "starting_structure": "a calculated one from the Alexandria database"}, "values": {"sites": {"Sn1": {"isomer_shift_mm_per_s": 2.41, "quadrupole_splitting_mm_per_s": 0.44, "Vzz_1e21_V_per_m2": -5.24, "asymmetry": 0.38, "Vzz_axis": "along b (towards a neighbouring Au)"}, "Sn2": {"isomer_shift_mm_per_s": 2.45, "quadrupole_splitting_mm_per_s": 0.19, "Vzz_1e21_V_per_m2": -2.04, "asymmetry": 0.93, "Vzz_axis": "along a"}}, "mean_isomer_shift_mm_per_s": 2.43}, "ground_state": {"method": "r²SCAN", "program": "dft", "energy_above_hull_meV_per_atom": 35, "magnetic_order": "none"}, "notes_on_the_results": {"notes": ["At Sn1, a coarser mesh of k-points changes the quadrupole splitting by 0.02 mm/s.", "At Sn2, a coarser mesh of k-points changes the quadrupole splitting by 0.01 mm/s.", "By Löwdin's projections, Sn1's valence shell holds 1.67 s and 2.45 p electrons, of which the p orbital along the axis of Vzz holds 0.91 electrons, and the two across it 0.77 each on average; Sn2's valence shell holds 1.71 s and 2.48 p electrons, of which the p orbital along the axis of Vzz holds 0.87 electrons, and the two across it 0.80 each on average. These counts move charge from anions to cations, so they compare only between sites with like neighbours, and to about 0.03 electron. In our tests an imbalance of under 0.2 electron followed the gradient poorly. In a few test crystals an s electron was worth about +3.6 mm/s of shift, and a p electron −0.4."]}, "run_times": {"this_property": ["r²SCAN single point with electric field gradients, 2 runs (8 atoms): 12 s (960 k-points) and 17 s (2,176 k-points) on 16 vCPUs (AMD EPYC).", "r²SCAN single point (8 atoms, 528 k-points): 32 s on 4 vCPUs (AMD EPYC).", "Together these used 9.9 vCPU-minutes."]}}